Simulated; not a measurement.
{"property": "adsorption energy", "adsorbate": "AlMe2(OiPr)", "adsorbate_name": "isopropoxodimethylaluminium", "adsorbate_formula": "C5H13AlO", "surface": "bare bixbyite In₂O₃(111)", "series": ["Adsorption of compounds of Al on bare bixbyite In₂O₃(111), changing the ligands", "Adsorption of AlMe2(OiPr) on bare oxides, changing the oxide", "Adsorption of AlMe2(OiPr) on bixbyite In₂O₃(111), changing how the surface is ended"], "definition": "The energy of the slab with one adsorbate, less those of the relaxed clean slab and the free adsorbate, so that a negative one means binding. It has no zero-point, thermal or spin–orbit term.", "method": "Plane-wave PAW DFT, with a dipole correction and Gaussian smearing of 0.01 eV, extrapolated to none. r²SCAN+rVV10 relaxed the slabs at a cutoff of 570 eV with the Γ point. rev-vdW-DF2, RPBE-D3, HSE06-D3 and ωB97M-V are self-consistent single points on those structures, at 510 eV (570 for ωB97M-V). D3 is the dftd3 library's, with zero damping for RPBE and Becke–Johnson damping for HSE06. The free adsorbate is in a box, at Γ, relaxed from a conformer that the learned potential OrbMol chose. The DFT code's cutoffs are the middle of a smooth edge, and its single points have its search for lower electronic states. The slab's runs have no spin, and that with the adsorbate was tested for a magnetic state.", "slab": "The slab was cut from the bulk crystal, with 3 trilayers, of which the lowest is held. Its back is bare and relaxed. Its cell has 72 O and 48 In, and one adsorbate on one side, which is 0.56 per nm².", "search": "The learned potential PET-MAD with D3 and another learned potential proposed poses from 240 starts and 48 further moves. DFT took a few steps in 13 trials, and went on to relax 5. The search was for the whole molecule, and didn't look for its reactions, whose products may lie much lower. Starts were put in contact, so a barrier may lie between the gas and a structure here.", "known_errors": "Against 25 measured energies of small molecules on bare MgO, TiO₂ and ZnO, r²SCAN+rVV10 passed our check. It missed them by 0.12 eV on average (20% of their mean), always binding too strongly, and changes between like cases by 0.08 eV (23%). The other methods' errors in the energies were 9% in rev-vdW-DF2, 17% in RPBE-D3, 24% in HSE06-D3 and 19% in ωB97M-V. None of those adsorbates had Al, so this case counts as unchecked. In 76 adsorptions of molecules on silicon and, less often, its oxide and nitride, mostly weak ones, the mean differences from our values corrected to CCSD(T) were 8% (0.05 eV) for r²SCAN+rVV10, 10% for rev-vdW-DF2, 12% for ωB97M-V, 15% for RPBE-D3 and 17% for HSE06-D3. In 70 random cases, two searches that were at least as thorough as this one differed by over 0.05 eV in five (by up to 1.2 eV, or about 50%), and in a sixth only one of them found a minimum with the molecule whole. So a lower structure is missed in a few per cent or more. In 25 cases, 1.3 to 2 times the area moved the energy by 0.02 eV on average (1%), and 0.19 at most. In 27 cases on nine crystalline faces, a slab half as thick again moved it by 0.01 eV on average (1%) and 0.08 at most, but on rutile TiO₂(110) the thickness moved it by up to 0.3 eV (12%).", "notes": ["The energies count from a single molecule, but its vapour can be largely dimers or larger clusters, from which it would bind less strongly."], "doubts": ["Some of these results are doubtful; see the notes after them."], "adsorption_energy_eV": {"r²SCAN+rVV10": -3.27, "rev-vdW-DF2": -2.77, "RPBE-D3": -2.59, "HSE06-D3": -3.34, "ωB97M-V": -3.3}, "agreement": "The 5 functionals agree on the sign. They span 0.75 eV, or 23% of r²SCAN+rVV10's value.", "lower_product_from_another_start": {"about": "So in r²SCAN+rVV10 the whole adsorbate is at best metastable. The barrier to this wasn't calculated and may be high, and other products may lie lower.", "mesh": "This state may have a partly filled band, so it and the clean slab also had single points with a Γ-centred 3×3 mesh. Those raise its energy in r²SCAN+rVV10 by 0.85 eV (20% of the first value), and give the values here. A rise from filling a band belongs to this coverage, and would be smaller for a more dilute adsorbate.", "binding": "It is split into C4H10AlO (bonded to the surface's In and O) and CH3 (bonded to the surface's O). Within the adsorbate 1 Al–C bond opened. Within the slab 2 In–O bonds opened.", "energy_from_the_same_zero_eV": {"r²SCAN+rVV10": -3.37, "rev-vdW-DF2": -3.46, "RPBE-D3": -2.98, "HSE06-D3": null, "ωB97M-V": null}, "why_null": {"HSE06-D3": "It was run only on the first mesh, which is too coarse for this state.", "ωB97M-V": "This state may have a partly filled band, which a hybrid with full exchange at long range doesn't suit."}, "the_same_on_the_first_mesh_which_is_too_coarse_eV": {"r²SCAN+rVV10": -4.23, "rev-vdW-DF2": -4.34, "RPBE-D3": -3.84, "HSE06-D3": -4.25, "ωB97M-V": null}}, "log10_of_the_desorption_rate_per_s": {"about": "Only an estimate, which takes the binding energy for the barrier. Its prefactor of 1e16 per second is assumed, and could be off by two or three powers of ten. Each 0.1 eV of error in the energy is about another, and r²SCAN+rVV10 mostly binds too strongly, so the true rate is probably higher, and may lie outside the range. A reaction may come first.", "150 °C": {"r²SCAN+rVV10": -23, "range_over_the_functionals": [-24, -15]}, "300 °C": {"r²SCAN+rVV10": -13, "range_over_the_functionals": [-13, -7]}}, "in_r²SCAN+rVV10": {"geometry": {"about": "A bond here is a distance within 0.4 Å of the sum of two covalent radii, or 0.3 Å with H.", "binding": "Its Al is bonded to 1 O of the surface; its O is bonded to 1 In of the surface.", "bonds_to_the_surface": {"adsorbate Al (which had bonds to 2 C and 1 O) to surface O (which had bonds to 3 In)": {"ang": [1.81], "bond_index_ICOBI": [0.54]}, "adsorbate O (which had bonds to 1 C and 1 Al) to surface In (which had bonds to 5 O)": {"ang": [2.2], "bond_index_ICOBI": [0.37]}}, "height_of_its_lowest_O_over_the_outermost_O_ang": 1.01, "its_most_changed_bonds_free_and_adsorbed_ang": {"Al–O": [[1.698, 1.875]], "Al–C": [[1.94, 1.964], [1.949, 1.962]], "C–H": [[1.102, 1.113], [1.091, 1.095], [1.092, 1.096], [1.094, 1.096]]}, "largest_move_in_the_slab_but_for_H_ang": {"O": 0.16}, "shortest_distance_to_its_periodic_images_ang": 8.12}, "parts_of_the_energy_eV": {"straining_the_slab": 0.36, "straining_the_adsorbate": 1.01, "joining_the_two_in_those_shapes": -4.64}, "rVV10's_term_within_the_whole_eV": -0.55, "bader_charges_e": {"net_on_the_adsorbate's_atoms": 0.09, "at_its_closest_bonds_before_and_after": {"adsorbate Al (which had bonds to 2 C and 1 O)": [2.4, 2.46], "surface O (which had bonds to 3 In)": [-1.24, -1.45], "adsorbate O (which had bonds to 1 C and 1 Al)": [-1.43, -1.35], "surface In (which had bonds to 5 O)": [1.89, 1.96]}}, "dipole_of_the_free_adsorbate_debye": 0.88, "shift_of_the_vacuum_level_on_adsorption_eV": 0.08, "structure": {"about": "In Å, from the slab's nearest atom, with z along the outward normal.", "cell_ang": [[14.324, 0.0, 0.0], [-7.162, 12.405, 0.0], [0.0, 0.0, 32.0]], "adsorbate": ["Al 0.32 0.62 1.68", "C -1.26 1.52 2.43", "H -1.58 2.40 1.86", "H -1.10 1.83 3.46", "H -2.12 0.84 2.44", "C 1.29 -0.73 2.72", "H 0.69 -1.64 2.83", "H 1.53 -0.40 3.74", "H 2.22 -1.04 2.25", "C 3.52 2.00 2.32", "C 2.41 2.75 1.60", "C 1.65 3.69 2.51", "O 1.52 1.86 0.95", "H 4.30 2.69 2.65", "H 3.97 1.25 1.67", "H 3.12 1.48 3.19", "H 2.89 3.37 0.81", "H 0.86 4.21 1.96", "H 1.18 3.13 3.32", "H 2.32 4.43 2.94"], "nearest_atoms_of_the_slab": ["O 0.00 0.00 0.00", "In 1.91 0.87 -0.97", "In 3.77 4.29 -1.18", "O 3.77 -0.12 -0.47", "O -1.89 3.02 -0.61", "O 3.34 2.28 -1.73", "In 5.26 1.26 -0.96", "O 5.61 3.33 -0.55", "O 1.61 4.99 -1.46", "O 1.76 -3.01 -0.09", "O 0.38 2.02 -1.93", "O -3.37 0.29 -0.46", "O 3.87 6.28 -0.59", "In -1.51 1.02 -1.23", "In -0.25 4.05 -1.39", "In 0.06 -1.98 -0.91", "In 3.39 -2.10 -1.16"]}}, "orbital_levels_from_the_vacuum_eV": {"about": "A thin slab's edges differ from a thick crystal's, and may be those of either face. An empty level within 1.2 eV of the vacuum is left out.", "r²SCAN+rVV10": {"clean_slab_over_the_whole_zone": {"highest_filled": -6.5, "lowest_empty": -5.09}, "free_adsorbate": {"highest_filled": -6.43}, "with_the_adsorbate_on_the_mesh": {"highest_filled": -5.79, "lowest_empty": -5.14, "shares_of_those_on_the_adsorbate": [0.96, 0.02]}}, "HSE06": {"clean_slab_over_the_whole_zone": {"highest_filled": -7.18, "lowest_empty": -4.79}, "free_adsorbate": {"highest_filled": -7.13}, "with_the_adsorbate_on_the_mesh": {"highest_filled": -6.36, "lowest_empty": -4.88, "shares_of_those_on_the_adsorbate": [0.96, 0.02]}}}, "notes_on_the_results": {"doubts": ["In the product from another start the highest filled level lies on the slab, and in HSE06 is 1.9 eV above that of the clean one, when both are counted from the vacuum on the slab's far side. That is close to the clean one's gap on the relaxations' mesh (2.4 eV), given that a transfer of charge also shifts the bands. So electrons have probably gone into the slab's conduction band. That energy may then depend more than usual on the coverage and the functional, and a self-trapped state, which could be lower, wasn't searched for."]}, "runs_below": "They are those on the slab with its adsorbate, and any that ran out of memory. The references' had like inputs, and are left out with their warnings. The first steps were stopped after six on purpose, which the DFT code can call a failure.", "run_times": ["run in the DFT code that needed more memory, 3 runs: 39 to 490 s each on 8 vCPUs (AMD EPYC, Intel Xeon).", "relaxations with a learned potential, and not DFT (140 atoms): 51 s on one shared H100.", "search for poses with the learned potential PET-MAD-S 1.6.0 and D3 (140 atoms): 1,739 s on 16 vCPUs (AMD EPYC).", "r²SCAN+rVV10 first steps from several poses in the DFT code, 4 runs (140 atoms): 256 to 618 s each on 8 vCPUs (AMD EPYC).", "r²SCAN+rVV10 relaxation, 5 runs (140 atoms): 65 to 1,059 s each on 8 vCPUs (AMD EPYC, Intel Xeon).", "r²SCAN+rVV10 single point, 4 runs (140 atoms): 80 to 473 s each on 16 vCPUs (AMD EPYC, Intel Xeon).", "rev-vdW-DF2 and RPBE single points, 2 runs (140 atoms): 74 to 125 s each on 8 vCPUs (AMD EPYC, Intel Xeon).", "HSE06 single point, 2 runs (140 atoms): 830 to 1,263 s each on 8 vCPUs (AMD EPYC, Intel Xeon).", "ωB97M-V single point, 2 runs (140 atoms): 1,031 to 1,380 s each on 16 vCPUs (AMD EPYC).", "rev-vdW-DF2 single point (140 atoms): 205 s on 16 vCPUs (Intel Xeon).", "RPBE single point (140 atoms): 73 s on 16 vCPUs (AMD EPYC)."]}